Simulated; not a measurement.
{"material": "amorphous Fe₆₈B₁₂Ni₁₂C₈", "nominal_atomic_percent": {"B": 12.0, "C": 8.0, "Fe": 68.0, "Ni": 12.0}, "how_its_cells_were_made": "The learned potential PET-OMat-S 1.0 cooled 4 melts of about 100 atoms (starting temperature 2600 to 2900 K) at 71 to 80 K/ps, with its pressure corrected to DFT's, to 45% of their starting temperature, and then to 300 K in a few ps. VASP, in r²SCAN at one k-point, with collinear spin from a ferromagnetic start, then relaxed each glass's atoms and volume at 0 K. So fast a quench leaves more disorder than a real glass has, and the composition may really crystallise or unmix.", "cell": "Number 4 of 4. One cell's values scatter about the glass's.", "atoms_in_the_cell": {"B": 12, "C": 8, "Fe": 68, "Ni": 12}, "structure": {"method": "A learned potential's quench, relaxed in r²SCAN by VASP.", "cubic_cell_side_angstrom": 10.166, "positions_angstrom": {"B": [[5.59, 9.39, 0.37], [4.13, 10.03, 3.2], [7.05, 3.81, 2.4], [5.41, 3.11, 10.0], [7.34, 3.38, 7.16], [6.64, 8.84, 1.7], [0.45, 1.58, 3.31], [1.18, 0.4, 2.32], [2.53, 1.38, 9.87], [2.08, 6.53, 2.0], [5.27, 6.42, 2.26], [6.82, 0.27, 6.74]], "C": [[4.12, 6.28, 7.45], [2.08, 3.66, 5.82], [0.12, 4.2, 1.1], [1.59, 5.14, 8.46], [4.06, 3.63, 3.65], [9.53, 0.12, 9.77], [0.1, 2.82, 8.15], [9.84, 6.58, 2.83]], "Fe": [[2.33, 1.85, 6.36], [3.05, 4.69, 7.15], [8.42, 5.2, 7.3], [3.56, 9.04, 9.9], [1.24, 7.31, 4.02], [5.97, 4.98, 1.0], [5.64, 4.88, 3.84], [3.6, 4.85, 2.14], [5.94, 6.62, 8.07], [4.13, 3.33, 5.58], [6.08, 7.38, 0.24], [8.93, 2.08, 9.57], [8.35, 4.33, 0.83], [4.52, 1.64, 4.05], [2.38, 2.76, 3.03], [2.25, 6.85, 6.2], [6.73, 1.66, 8.39], [4.62, 0.48, 6.45], [8.05, 5.48, 3.14], [0.69, 1.09, 8.58], [10.04, 7.71, 6.21], [7.38, 6.43, 5.54], [1.34, 8.71, 8.19], [0.56, 4.35, 6.87], [4.05, 8.75, 4.79], [6.09, 8.44, 6.29], [10.0, 4.32, 9.29], [5.83, 0.53, 2.06], [8.12, 7.71, 7.74], [3.77, 6.76, 0.78], [8.27, 9.25, 5.62], [2.78, 6.67, 8.73], [2.35, 0.59, 4.2], [4.42, 2.62, 8.04], [8.06, 3.88, 5.11], [8.55, 10.07, 7.98], [4.7, 8.53, 2.06], [2.39, 8.79, 2.38], [0.0, 8.49, 2.04], [5.87, 4.62, 6.63], [9.96, 6.17, 0.95], [9.29, 3.22, 2.76], [4.43, 4.9, 9.24], [8.05, 7.38, 1.61], [0.52, 2.95, 4.85], [0.99, 2.46, 1.0], [8.99, 2.27, 6.88], [5.08, 2.9, 2.07], [8.84, 1.35, 4.58], [2.95, 0.37, 8.12], [6.99, 2.13, 3.46], [9.3, 0.88, 1.73], [6.27, 7.67, 3.77], [1.18, 10.04, 0.35], [7.61, 10.02, 0.24], [6.27, 0.05, 4.63], [4.72, 6.46, 5.62], [1.51, 7.65, 0.28], [2.56, 4.96, 4.54], [0.29, 0.4, 6.31], [8.05, 6.15, 9.55], [2.02, 3.09, 8.64], [3.23, 0.88, 1.65], [0.19, 9.64, 4.1], [0.89, 4.97, 2.76], [4.87, 1.09, 9.99], [3.63, 6.83, 3.47], [1.88, 5.03, 0.34]], "Ni": [[0.25, 6.54, 8.41], [7.03, 2.31, 0.8], [5.96, 9.39, 8.51], [9.4, 8.36, 9.78], [9.88, 5.52, 4.93], [3.42, 3.06, 0.39], [2.09, 9.19, 5.97], [3.93, 8.33, 7.38], [8.88, 7.62, 4.04], [6.4, 2.16, 5.91], [7.94, 9.58, 3.02], [6.81, 4.09, 8.93]]}}, "density": {"method": "The volume that VASP's r²SCAN gave after the learned potential's quench.", "known_error": "Against 31 measured amorphous metals it was 3% high on average, and its root-mean-square error in a change was 9%.", "g_per_cm3": 7.47}}